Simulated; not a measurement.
{"formula": "CsBaCrO4", "space_group": "P2_1/m", "property": "effective masses", "method": {"name": "r²SCAN+U without spin–orbit coupling or phonons, as the bare bands' conductivity masses, averaged over each edge's carriers at 300 K", "program": "The DFT code and BoltzTraP2 26.3.1"}, "notes": ["A carrier's mass is the harmonic mean over directions.", "The distance to the next band is the least at one k-point, among the states within 0.1 eV of the edge.", "A density-of-states mass is that of one band with both spins which would hold as many carriers.", "The moments are held in their order, which a real crystal may have lost at 300 K. Another order, even of nearly the same energy, can halve or double a heavy mass.", "Values are capped at 50 mₑ. A heavier mass is only rough, and the interpolation's noise can make it far too light.", "These masses can depend strongly on the U, and with the same U two codes differed by a quarter in one of our tests. Real carriers in such a crystal may hop as small polarons, which are left out.", "Coordinates of k are in the reciprocal axes of the conventional cell.", "The remaining notes are on the crystal's structure and ground state.", "r²SCAN+U can choose the wrong magnetic order, or give one to a crystal that really has none."], "caution": "Some of these results are doubtful; see the notes after them.", "structure": {"cell": {"a": 6.403, "b": 5.921, "c": 8.105, "beta": 105.04}, "sites": [["Cs", "2e", 0.2191, 0.25, 0.4411], ["Ba", "2e", 0.2623, 0.25, 0.9455], ["Cr", "2e", 0.7222, 0.25, 0.8183], ["O", "2e", 0.8796, 0.25, 0.0235], ["O", "2e", 0.8975, 0.25, 0.6934], ["O", "4f", 0.4461, 0.5232, 0.2078]], "relaxed_in": "r²SCAN+U (U = 1 eV on Cr)", "starting_structure": "a calculated one from the Alexandria database"}, "values": {"electron_mass_mₑ": 5.2, "electron_masses_by_direction_mₑ": {"along b": 3.5, "at 5° from [10−1]": 5.9, "at 9° from [101]": 8.4}, "electron_density_of_states_mass_mₑ": 2.9, "effective_density_of_conduction_states_at_300_K_per_cm3": 1.2e+20, "conduction_bottom_at": "Γ", "distance_to_the_next_conduction_band_of_its_spin_eV": 0.09, "distance_to_the_conduction_bottom_of_the_other_spin_eV": 0.78, "hole_mass_mₑ": 9.3, "hole_masses_by_direction_mₑ": {"along b": 3.8, "along [101]": 21, "at 13° from [10−1]": "over 50"}, "hole_density_of_states_mass_mₑ": 6.0, "effective_density_of_valence_states_at_300_K_per_cm3": 3.7e+20, "valence_top_at": "zone-boundary point k = (0, 0, 0.5)", "distance_to_the_next_valence_band_of_its_spin_eV": 0.0, "distance_to_the_valence_top_of_the_other_spin_eV": 2.46}, "ground_state": {"method": "r²SCAN+U", "program": "dft", "energy_above_hull_meV_per_atom": 44, "magnetic_order": "ferromagnetic", "kind_of_order_is_decided_in_this_method": false}, "notes_on_the_results": {"notes": ["Holes, whose edge lies at the zone-boundary point k = (0, 0, 0.5): 3.84 mₑ along b, 20.9 along [101] and 68 at 13° from [10−1], with a harmonic mean of 9.28. Their density-of-states mass, that of one band with both spins which would hold as many carriers as all their valleys do, is 6.03 mₑ. At the edge's own wavevector, the next band of its spin lies 0.09 eV lower. Among the states within 0.1 eV of the edge, that vertical distance falls to zero. The other spin's edge lies about 2.46 eV lower.", "The gap of these bands, 0.59 eV, is well under HSE06's, 2.32, but HSE06 can overstate the gaps of such compounds, so either may be the nearer.", "The real crystal may be a metal, without these band edges.", "The remaining notes are on the crystal's structure and ground state.", "The magnetic order is undecided, since the lowest states are too close to rank with confidence.", "The gap depends on the order: in r²SCAN+U and on the same k-points, another state, with opposed spins and no net moment, has a gap that is 0.17 eV wider.", "In our tests on oxides of tetravalent or pentavalent Cr, so narrow a gap in r²SCAN with a U was typically a quarter of HSE06's. So it may be several times too narrow, though the only one that we could set against measurement was too wide."], "on_the_method": {"known_error": "We have no test on magnets or on bands as narrow as its electrons' and holes', whose masses depend strongly on the functional and the U, and whose real carriers often hop as small polarons."}}, "run_times": {"this_property": ["r²SCAN+U single point with band energies, 4 runs (14 atoms, 160 k-points, spin-polarised): from 51 s (bands at 320 k-points) to 78 s (bands at 56 k-points) on 16 vCPUs (Intel Xeon), summing to 4.1 min.", "BoltzTraP2, band interpolation and Boltzmann transport (14 atoms, 4 bands, 282 irreducible k-points): 3 s on 4 vCPUs (AMD EPYC).", "Together these used 65 vCPU-minutes."]}}